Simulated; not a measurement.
{"formula": "Ti8BiSb2", "space_group": "C2/m", "property": "magnetic ground state among collinear orders", "method": {"name": "r²SCAN", "program": "dft", "known_error": "On metals with no moment on V to Ni or in an f shell in our tests, it told rightly whether a magnet has a net moment or is an antiferromagnet in 4 of 7, gave moments to 7 of 18 that have no magnetic order, and made weak magnets' moments several times too large. Its competing phases and elements may have used any of our builds. Put on one zero, their energies agreed within 0.13 meV per atom in nine of ten, but about one magnetic run in fifty ended in another state."}, "notes": ["The moments are spins alone, and a site's is that within a sphere whose radius is about 0.4 of its atom's shortest bond.", "A label such as Ti1 counts that element's sites, in the structure's order.", "The values with spin–orbit coupling rest on a further run, with no atom moved and the spins started along c. All the others leave it out.", "r²SCAN can give a metal moments that are too large, or that the real one lacks, and can choose the wrong order."], "caution": "Some of these results are doubtful; see the notes after them.", "values": {"magnetic_order": "antiferromagnetic", "kind_of_order_is_decided_in_this_method": true, "net_moment_μB_per_formula_unit": 0.0, "site_moments_μB": {"Ti1": [0.07, -0.07], "Ti2": [0.33, -0.33], "Ti3": [1.16, -1.16], "Ti4": [0.74, -0.74]}, "with_spin_orbit": {"sizes_of_spin_moments_μB": {"Ti": {"from": 0.07, "to": 1.17}}}, "without_it_on_the_same_k_points": {"sizes_of_spin_moments_μB": {"Ti": {"from": 0.07, "to": 1.16}}}, "list_of_orders": [{"order": "spins opposed in half of the Ti1–Ti4 pairs at 2.79 Å, none of the Ti4–Ti4 pairs at 3.03 Å and all of the Ti3–Ti4 pairs at 3.32 Å", "energy_meV_per_magnetic_atom": -8.2}, {"order": "parallel spins (0.4 to 0.9 μB on only 3/4 of the Ti)", "energy_meV_per_magnetic_atom": 0}, {"order": "spins opposed in half of the Ti2–Ti4 pairs at 2.87 Å, all of the Ti4–Ti4 pairs at 3.03 Å and none of the Ti3–Ti4 pairs at 3.32 Å", "energy_meV_per_magnetic_atom": 3.9}]}, "structure": {"cell": {"a": 16.258, "b": 3.82, "c": 7.162, "beta": 110.89}, "sites": [["Ti", "4i", 0.0791, 0, 0.4576], ["Ti", "4i", 0.1777, 0, 0.928], ["Ti", "4i", 0.351, 0, 0.7774], ["Ti", "4i", 0.4558, 0, 0.2587], ["Bi", "2a", 0, 0, 0], ["Sb", "4i", 0.2939, 0, 0.3333]], "relaxed_in": "r²SCAN", "starting_structure": "a calculated one from the Alexandria database"}, "ground_state": {"method": "r²SCAN", "program": "dft", "energy_above_hull_meV_per_atom": 75}, "notes_on_the_results": {"notes": ["By their coarse meshes of k-points, the list's energies can be several meV off.", "Spins are opposed in all of the Ti3–Ti4 pairs at 3.25 Å and in all of the Ti3–Ti3 pairs at 3.82 Å.", "This is the lowest state found from 35 collinear starts. The list's distances and energies, per magnetic atom, are from rougher runs with fewer k-points, on the structure relaxed from parallel spins. The order that ends lowest has half of Ti2–Ti4 at 2.87 Å, none of Ti4–Ti4 at 3.03 Å and all of Ti3–Ti4 at 3.32 Å opposed. With the two compared states relaxed and with the full k-points, this state lies 26 meV per magnetic atom below parallel spins. The list leaves out further states, from +3.9 up. The atoms that count as magnetic here are half of the Ti.", "In its magnetic order, a distortion strains the crystal by up to 0.2% and shifts atoms by up to 0.01 Å, which is averaged out in the structure that is given."]}}